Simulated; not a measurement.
{"subject": "A step of wet etching: the Si–N bond of Si(OH)₃–N(SiH₃)₂, attacked in water by H₃PO₄ with H₃O⁺, with 3 further water molecules", "context": "The cluster is a free molecule that stands for one site of silicon nitride, with no lattice to hold it. The etchant is met in hot phosphoric acid. Clusters and etchants are crossed systematically, so this needn't be a workable etch, and one step's rate isn't a film's etch rate.", "cluster_smiles": "O[Si:1](O)(O)[N:2]([SiH3])[SiH3]", "etchant_smiles": "[OH:3]P(O)(O)=O.[OH3+]", "numbered_atoms": "1 is the centre, 2 leaves it, and 3 or an atom like it attacks. Protons on N, O, S and halogens are free to move, so the names are of the starting forms.", "total_charge": 1, "method": {"search": "A learned potential (OrbMol-v2), with a correction for the solvent that we fitted to DFT, searched at random for the complexes, intermediates and saddles, with protons passing directly or by way of the other molecules. It kept only paths on which the named etchant breaks the named bond, though a water may bind the centre too, and which leave the cluster's other bonds whole. So an attack by another of the molecules, on another bond or on a capping group may be faster. Most of that search ran on a quicker network that we taught to copy the potential, which then refined the lowest. All structures are closed shells, so no path by way of radicals, or of the solid's own electrons and holes, was searched.", "structures_and_vibrations": "B3LYP-D4 in PySCF, in a C-PCM continuum of water with SMD's radii (but at least 2 Å for metals), then converged the lowest candidates, followed each saddle downhill to both its ends by relaxations in short steps, and gave the vibrations, by differences of its forces. Its basis is def2-SVP on H to F, and def2-TZVP on heavier atoms without the main groups' f functions, with diffuse functions on N, chalcogens and halogens. Every structure, vibration and energy here is from DFT or beyond. ", "energies": "Final energies are single points by PySCF, in the def2-TZVPD basis with density fitting, in SMD's continuum of water at 25 °C, with SMD18's radii for Br and I and at least 2 Å for each metal. Elements past Kr have def2's scalar-relativistic core potentials, and there is no other relativity, no spin–orbit coupling and no counterpoise correction. The second continuum is C-PCM, with 1.2 times the van der Waals radii (1.32 Å for H, and at least 2.4 Å for metals) and no surface tensions. The values in a vacuum are on the same structures. There most ions with two or more negative charges don't bind their last electrons, which only the basis holds in. CCSD(T) is a composite estimate of its basis limit in a vacuum, with ωB97M-V's solvation energy added: Hartree–Fock in quadruple zeta, MP2's correlation extrapolated from triple and quadruple zeta (both by PySCF), and Psi4's DLPNO-CCSD(T) less its local MP2 in triple zeta, with its normal cut-offs, but for a tight one on pairs and looser ones on triples. The bases are jun-cc-pV(n+d)Z for H, B to F and Al to Cl, cc-pwCVnZ for the d block, and aug-cc-pwCVnZ less its highest diffuse shell for the heavier p block, with core potentials from Cu on. The d block's outer cores and the heavier p block's d shells are correlated, and other cores are frozen. On 14 small reactions of ours, the local approximation was 0.014 eV (0.6% of their mean size) from canonical CCSD(T) on average, and at most 0.04 eV (3%), and bound every complex a little too weakly.", "charges_and_bond_orders": "Charges, Wiberg's bond orders (both in intrinsic atomic orbitals) and frontier levels are ωB97M-V's in SMD. Atoms are numbered by their lines in that point's own structure, and angles are in degrees.", "free_energies": "A free energy adds to each method's energy the zero-point and thermal terms of a rigid rotor and harmonic oscillator, with Grimme's free-rotor entropy for soft modes, at 1 mol/L. Each state is the lowest arrangement that was found for it, with no symmetry number or entropy of conformers, so values are for one bond. Changes of conformer and of hydrogen bonds, the moves of protons away from an intermediate's centre or within the reactants' and products' complexes, and a metal's uptake of water are all taken to be fast.", "barriers_and_rates": "The barrier is the largest rise in free energy along the path, from the separate reactants, their complex, or any intermediate that is reached before that rise's top. B3LYP-D4, with estimated thermal terms, judges which minima off the path are so reached. But where such a minimum seemed deep enough to raise the barrier, and its way in lay within about 30 kJ/mol of that top, ωB97M-V at 25 °C settles it for all methods. Every method's barrier is along the path that is lowest by ωB97M-V, which needn't be its own lowest. Rates are Eyring's, with no tunnelling or recrossing. The continuum is that of pure water at 25 °C at every temperature, which is a rough stand-in for a hot or concentrated bath, and its own entropy is counted in the energy. Bringing molecules together costs a gas's entropy here, so a barrier from the separate reactants probably grows too fast with temperature, by roughly 15 kJ/mol in 100 K, and these rates give no reliable activation energy."}, "known_errors": "These calculations missed their check against measurements, in every method. On 31 measured rates of molecules in water, ωB97M-V's barriers are 13 kJ/mol (17%) off on average, which is over a hundredfold in rate. It orders 49 of 53 clearly different pairs of molecules' rates rightly, but its differences are about as far off as the measured ones are large. Against 19 etch rates of Si, Ge and their compounds, each taken as one site's barrier, it's 27 kJ/mol (30%) off, and orders only 16 of 21 clear pairs rightly, so it doesn't predict selectivities. Its 22 activation energies are 30 kJ/mol (51%) too low on average. No molecule tested an oxidation, fluoride's attack on Si, or any bond of Si or Ge but Si–O, and nothing tested HfO₂, ZrO₂, a low-k film or any III–V compound but AlN. For Si–N bonds, ωB97M-V's barriers are 38 kJ/mol (40%) too low on average against six etch rates of silicon nitride, and they wrongly make it faster than silica in dilute HF. In our own tests, three new searches in place of the one, with an earlier and less thorough way of following them up, moved 102 barriers by 4 kJ/mol (6%) on average, 13 of them by over 10, and by at most 26. Converging and vibrating the structures again in a triple-zeta basis on every atom moved 21 smaller cases' barriers by 1.2 kJ/mol (1.4%) on average, and by at most 4. The forces leave out the grid's response. Adding it, on a finer grid, moved 34 structures' free energies by 0.3 kJ/mol on average (0.4% of a typical barrier), and by at most 3.", "separate_reactants": {"about": "The zero of every level is the cluster alone at 1 mol/L, and the etchant together with its waters at 1 mol/L, each in the continuum. That leaves out the coming together of H₃PO₄ and H₃O⁺ from a dilute bath, whose free energy is +10 kJ/mol by ωB97M-V at 1 mol/L, from three waters round each. The etchant's waters are arranged as in a further search, for forms with fewer hydrogen bonds, whose softer vibrations lower the free energy. ", "cluster": {"centre": "Si2", "centre's_charge": 1.9, "centre's_neighbours": [{"atoms": "Si2–N5", "group": "N(Si)(Si), which leaves", "length_ang": 1.715, "bond_order": 0.74, "charge": -1.35, "hydrogen_bonds_accepted": 0}, {"atoms": "Si2–O1", "group": "OH", "length_ang": 1.641, "bond_order": 0.75, "charge": -0.9, "hydrogen_bonds_accepted": 0, "angle_from_the_leaving_atom": 103}, {"atoms": "Si2–O3", "group": "OH", "length_ang": 1.64, "bond_order": 0.75, "charge": -0.91, "hydrogen_bonds_accepted": 0, "angle_from_the_leaving_atom": 114}, {"atoms": "Si2–O4", "group": "OH", "length_ang": 1.64, "bond_order": 0.75, "charge": -0.91, "hydrogen_bonds_accepted": 0, "angle_from_the_leaving_atom": 114}], "highest_filled_eV": -9.952, "lowest_empty_eV": 0.668}, "etchant_with_its_waters": {"molecules": "H₄PO₄⁺ + 4 H₂O", "highest_filled_eV": -12.009, "imaginary_modes_counted_as_real_per_cm": ["22i"]}}, "mechanism": "associative: the centre takes a new group, and the bond breaks afterwards", "lowest_path_found": [{"point": "the reactants' complex", "molecules": "Si₃H₉NO₃ + H₃PO₄ + H₃O⁺ + 3 H₂O", "free_energy_at_25_C_kJ_per_mol": {"ωB97M-V": 30.5, "PBE0-D3(BJ)": 18.8, "r²SCAN-D4": 22.0, "LC-ωPBE-D3(BJ)": 31.6, "ωB97M-V in C-PCM": 37.6}, "energy_without_thermal_terms_by_ωB97M-V_kJ_per_mol": -64.4, "centre": "Si2", "centre's_charge": 1.89, "centre's_neighbours": [{"atoms": "Si2–N5", "group": "N(Si)(Si), which leaves", "length_ang": 1.71, "bond_order": 0.77, "charge": -1.34, "hydrogen_bonds_accepted": 0}, {"atoms": "Si2–O1", "group": "OH", "length_ang": 1.649, "bond_order": 0.71, "charge": -0.87, "hydrogen_bonds_accepted": 1, "angle_from_the_leaving_atom": 114}, {"atoms": "Si2–O3", "group": "OH", "length_ang": 1.65, "bond_order": 0.72, "charge": -0.87, "hydrogen_bonds_accepted": 1, "angle_from_the_leaving_atom": 112}, {"atoms": "Si2–O4", "group": "OH", "length_ang": 1.629, "bond_order": 0.78, "charge": -0.91, "hydrogen_bonds_accepted": 0, "angle_from_the_leaving_atom": 105}]}, {"point": "saddle 1", "what": "Between the two ends of its descents, Si2–O12 forms.", "unstable_mode_per_cm": "48i", "that_mode_mostly_changes": ["Si2–O12"], "free_energy_at_25_C_kJ_per_mol": {"ωB97M-V": 63.7, "PBE0-D3(BJ)": 66.8, "r²SCAN-D4": 65.6, "LC-ωPBE-D3(BJ)": 70.0, "ωB97M-V in C-PCM": 64.2}, "energy_without_thermal_terms_by_ωB97M-V_kJ_per_mol": -33.6, "centre": "Si2", "centre's_charge": 1.87, "centre's_neighbours": [{"atoms": "Si2–N5", "group": "NH(Si)(Si), which leaves", "length_ang": 1.872, "bond_order": 0.51, "charge": -1.09, "hydrogen_bonds_accepted": 0}, {"atoms": "Si2–O1", "group": "OH", "length_ang": 1.609, "bond_order": 0.82, "charge": -0.9, "hydrogen_bonds_accepted": 0, "angle_from_the_leaving_atom": 97}, {"atoms": "Si2–O3", "group": "OH", "length_ang": 1.626, "bond_order": 0.76, "charge": -0.89, "hydrogen_bonds_accepted": 1, "angle_from_the_leaving_atom": 101}, {"atoms": "Si2–O4", "group": "OH", "length_ang": 1.628, "bond_order": 0.77, "charge": -0.89, "hydrogen_bonds_accepted": 0, "angle_from_the_leaving_atom": 95}, {"atoms": "Si2–O12", "group": "O(P)", "length_ang": 2.484, "bond_order": 0.15, "charge": -1.02, "hydrogen_bonds_accepted": 0, "angle_from_the_leaving_atom": 171}]}, {"point": "intermediate 1", "what": "an adduct", "molecules": "Si₃H₁₂PNO₇ + H₃O⁺ + 3 H₂O", "free_energy_at_25_C_kJ_per_mol": {"ωB97M-V": 35.8, "PBE0-D3(BJ)": 35.1, "r²SCAN-D4": 34.9, "LC-ωPBE-D3(BJ)": 34.9, "ωB97M-V in C-PCM": 40.4}, "energy_without_thermal_terms_by_ωB97M-V_kJ_per_mol": -60.7, "centre": "Si2", "centre's_charge": 1.84, "centre's_neighbours": [{"atoms": "Si2–N5", "group": "NH(Si)(Si), which leaves", "length_ang": 2.026, "bond_order": 0.4, "charge": -1.1, "hydrogen_bonds_accepted": 0}, {"atoms": "Si2–O1", "group": "OH", "length_ang": 1.658, "bond_order": 0.72, "charge": -0.89, "hydrogen_bonds_accepted": 0, "angle_from_the_leaving_atom": 85}, {"atoms": "Si2–O3", "group": "OH", "length_ang": 1.643, "bond_order": 0.75, "charge": -0.9, "hydrogen_bonds_accepted": 0, "angle_from_the_leaving_atom": 87}, {"atoms": "Si2–O4", "group": "OH", "length_ang": 1.676, "bond_order": 0.67, "charge": -0.86, "hydrogen_bonds_accepted": 2, "angle_from_the_leaving_atom": 91}, {"atoms": "Si2–O12", "group": "O(P)", "length_ang": 1.791, "bond_order": 0.51, "charge": -0.97, "hydrogen_bonds_accepted": 0, "angle_from_the_leaving_atom": 176}]}, {"point": "saddle 2", "what": "Between the two ends of its descents, Si2–N5 breaks.", "unstable_mode_per_cm": "148i", "that_mode_mostly_changes": ["Si2–N5"], "free_energy_at_25_C_kJ_per_mol": {"ωB97M-V": 41.4, "PBE0-D3(BJ)": 44.3, "r²SCAN-D4": 41.8, "LC-ωPBE-D3(BJ)": 48.0, "ωB97M-V in C-PCM": 55.4}, "energy_without_thermal_terms_by_ωB97M-V_kJ_per_mol": -58.3, "centre": "Si2", "centre's_charge": 1.9, "centre's_neighbours": [{"atoms": "Si2–N5", "group": "NH(Si)(Si), which leaves", "length_ang": 2.461, "bond_order": 0.18, "charge": -1.14, "hydrogen_bonds_accepted": 0}, {"atoms": "Si2–O1", "group": "OH", "length_ang": 1.629, "bond_order": 0.76, "charge": -0.9, "hydrogen_bonds_accepted": 0, "angle_from_the_leaving_atom": 81}, {"atoms": "Si2–O3", "group": "OH", "length_ang": 1.653, "bond_order": 0.71, "charge": -0.87, "hydrogen_bonds_accepted": 1, "angle_from_the_leaving_atom": 80}, {"atoms": "Si2–O4", "group": "OH", "length_ang": 1.631, "bond_order": 0.78, "charge": -0.91, "hydrogen_bonds_accepted": 0, "angle_from_the_leaving_atom": 79}, {"atoms": "Si2–O12", "group": "O(P)", "length_ang": 1.725, "bond_order": 0.58, "charge": -0.97, "hydrogen_bonds_accepted": 0, "angle_from_the_leaving_atom": 179}]}, {"point": "the products' complex", "molecules": "SiH₅PO₇ + Si₂H₈N⁺ + 4 H₂O", "free_energy_at_25_C_kJ_per_mol": {"ωB97M-V": -6.6, "PBE0-D3(BJ)": -12.8, "r²SCAN-D4": -11.5, "LC-ωPBE-D3(BJ)": -4.6, "ωB97M-V in C-PCM": -4.9}, "energy_without_thermal_terms_by_ωB97M-V_kJ_per_mol": -100.1, "centre": "Si2", "centre's_charge": 1.97, "centre's_neighbours": [{"atoms": "Si2–N5", "group": "NH₂(Si)(Si), which leaves", "length_ang": 5.935, "bond_order": 0, "charge": -0.96, "hydrogen_bonds_accepted": 0}, {"atoms": "Si2–O1", "group": "OH", "length_ang": 1.627, "bond_order": 0.77, "charge": -0.91, "hydrogen_bonds_accepted": 0}, {"atoms": "Si2–O3", "group": "OH", "length_ang": 1.637, "bond_order": 0.73, "charge": -0.89, "hydrogen_bonds_accepted": 1}, {"atoms": "Si2–O4", "group": "OH", "length_ang": 1.609, "bond_order": 0.81, "charge": -0.93, "hydrogen_bonds_accepted": 0}, {"atoms": "Si2–O12", "group": "O(P)", "length_ang": 1.652, "bond_order": 0.65, "charge": -0.98, "hydrogen_bonds_accepted": 0}]}], "barrier": {"at_25_C_kJ_per_mol": {"ωB97M-V": 63.7, "PBE0-D3(BJ)": 66.8, "r²SCAN-D4": 65.6, "LC-ωPBE-D3(BJ)": 70.0, "ωB97M-V in C-PCM": 64.2}, "range_over_the_methods_kJ_per_mol": 6.3, "that_range_as_percent_of_ωB97M-V's_barrier": 10, "by_ωB97M-V_it_runs": "from the separate reactants to saddle 1", "its_parts_by_ωB97M-V_kJ_per_mol": {"energy_in_a_vacuum": -49.1, "the_continuum": 15.6, "zero_point_energy": 26.0, "thermal_enthalpy": -9.1, "minus_T_times_entropy": 80.3}, "the_same_rise_by_the_structures'_B3LYP-D4_kJ_per_mol": 56.6}, "rates": [{"celsius": 25, "barrier_by_ωB97M-V_kJ_per_mol": 63.7, "log10_of_the_rate_per_second_with_1_mol_per_L_of_etchant_with_its_parts_together": {"ωB97M-V": 1.6, "PBE0-D3(BJ)": 1.1, "r²SCAN-D4": 1.3, "LC-ωPBE-D3(BJ)": 0.5, "ωB97M-V in C-PCM": 1.5}}, {"celsius": 80, "barrier_by_ωB97M-V_kJ_per_mol": 77.7, "log10_of_the_rate_per_second_with_1_mol_per_L_of_etchant_with_its_parts_together": {"ωB97M-V": 1.4, "PBE0-D3(BJ)": 0.9, "r²SCAN-D4": 1.1, "LC-ωPBE-D3(BJ)": 0.4, "ωB97M-V in C-PCM": 1.3}}, {"celsius": 160, "barrier_by_ωB97M-V_kJ_per_mol": 97.8, "log10_of_the_rate_per_second_with_1_mol_per_L_of_etchant_with_its_parts_together": {"ωB97M-V": 1.2, "PBE0-D3(BJ)": 0.8, "r²SCAN-D4": 0.9, "LC-ωPBE-D3(BJ)": 0.4, "ωB97M-V in C-PCM": 1.1}}], "net_reaction": {"about": "That bond's reaction with the neutral reagent, between separate molecules in the continuum with no explicit water, each at 1 mol/L but for water, which is pure. Against eight measured equilibria, ωB97M-V's net reactions are 28 kJ/mol (109%) too favourable for the four in which HF replaces a borate's OH, and 6 (47%) off on average for the rest.", "smiles": "O=P(O)(O)O + O[Si](O)(O)N([SiH3])[SiH3] >> O=P(O)(O)O[Si](O)(O)O + [SiH3]N[SiH3]", "free_energy_at_25_C_kJ_per_mol": {"ωB97M-V": -32.2, "PBE0-D3(BJ)": -30.3, "r²SCAN-D4": -34.7, "LC-ωPBE-D3(BJ)": -28.7, "CCSD(T)": -33.6, "ωB97M-V in C-PCM": -36.5}, "energy_without_thermal_terms_by_ωB97M-V_kJ_per_mol": -31.3}, "starts_in_the_search": 9613, "series": ["Si–N(SiH₃)₂, with NH₂ or OH on the centre, in which what changes is the number of OH groups on the centre", "Si(OH)₃ bound to N, in which what changes is the group that leaves", "Si(OH)₃ bound to SiH₃ through a bridge, in which what changes is the bridge", "Si(OH)₃–N(SiH₃)₂ with each etchant"], "structures_ang": {"the separate cluster": ["O 1.370 1.654 0.759", "Si 0.498 1.068 -0.501", "O 1.405 0.837 -1.848", "O -0.605 2.141 -1.068", "N -0.192 -0.372 0.126", "Si 0.093 -0.876 1.779", "Si -1.209 -1.384 -0.876", "H 1.863 2.482 0.658", "H 2.133 0.199 -1.802", "H -1.312 2.427 -0.471", "H 1.529 -1.132 2.041", "H -0.408 0.120 2.756", "H -0.659 -2.144 1.958", "H -0.630 -2.744 -1.007", "H -2.565 -1.513 -0.288", "H -1.310 -0.761 -2.216"], "the reactants' complex": ["O -0.557 -1.159 0.464", "Si -0.352 -0.740 -1.118", "O 1.120 -1.418 -1.428", "O -0.380 0.878 -1.305", "N -1.576 -1.331 -2.155", "Si -1.852 -3.051 -2.342", "Si -2.643 -0.226 -3.001", "O 1.008 1.312 3.038", "P 0.475 2.372 2.138", "O -1.079 2.469 2.051", "O 0.930 3.773 2.710", "O 0.967 2.258 0.658", "O 3.192 -1.013 0.340", "O 1.387 -1.055 2.185", "O -2.481 0.289 1.667", "O 3.373 1.704 0.199", "H -1.314 -0.716 0.930", "H 1.415 -1.467 -2.350", "H 0.072 1.434 -0.632", "H -1.644 -3.469 -3.750", "H -3.239 -3.403 -1.952", "H -0.896 -3.770 -1.468", "H -3.593 -1.074 -3.764", "H -1.904 0.639 -3.949", "H -3.408 0.625 -2.058", "H 1.280 -0.100 2.556", "H -1.602 1.619 1.891", "H 0.693 4.550 2.172", "H 3.925 -1.647 0.298", "H 3.440 0.719 0.259", "H 2.569 -1.244 -0.390", "H 0.605 -1.174 1.548", "H 2.203 -1.065 1.575", "H -2.833 -0.064 2.501", "H -3.256 0.444 1.102", "H 1.983 2.047 0.502", "H 3.972 2.052 0.879"], "saddle 1": ["O -1.428 0.765 -0.019", "Si 0.099 1.041 -0.448", "O 1.255 0.845 0.678", "O 0.608 0.864 -1.984", "N -0.010 2.908 -0.532", "Si -1.626 3.523 -1.174", "Si 1.414 3.696 -1.396", "O 2.076 -2.893 0.206", "P 0.543 -2.627 0.065", "O -0.087 -2.559 1.518", "O -0.004 -3.970 -0.511", "O 0.211 -1.423 -0.747", "O -2.513 -3.751 -1.073", "O -2.660 -1.547 0.623", "O 3.448 -0.724 0.040", "O 0.636 -0.448 2.942", "H -1.826 -0.127 0.157", "H 1.024 0.424 1.548", "H 2.763 -0.054 0.271", "H -2.591 3.472 -0.065", "H -1.360 4.913 -1.601", "H -1.977 2.669 -2.320", "H 2.620 2.907 -1.096", "H 1.062 3.708 -2.827", "H 1.492 5.061 -0.841", "H 0.780 -0.057 -2.242", "H 0.194 -1.776 2.079", "H 0.042 3.225 0.450", "H -3.061 -4.483 -0.747", "H -1.001 -3.950 -0.745", "H -2.743 -2.977 -0.506", "H -3.462 -1.363 1.137", "H -2.025 -1.938 1.253", "H 2.665 -2.054 0.151", "H 4.136 -0.637 0.719", "H 1.380 -0.596 3.549", "H -0.074 -0.067 3.485"], "intermediate 1": ["O -1.658 1.075 0.540", "Si -0.135 0.421 0.546", "O 0.898 0.614 1.810", "O 0.470 -0.268 -0.856", "N 0.457 2.260 -0.064", "Si 0.779 3.370 1.329", "Si -0.636 2.975 -1.315", "O 0.756 -2.773 -0.067", "P -0.469 -2.662 0.933", "O 0.016 -3.232 2.308", "O -1.635 -3.482 0.478", "O -0.775 -1.162 1.087", "O -2.542 -3.149 -1.820", "O -1.383 -1.108 -2.708", "O 2.302 1.184 -2.152", "O 1.415 -1.439 3.614", "H -2.374 0.460 0.757", "H 1.006 -0.113 2.463", "H 1.160 0.210 -1.387", "H 2.147 3.146 1.828", "H 0.677 4.746 0.781", "H -0.264 3.183 2.351", "H -1.147 1.909 -2.197", "H -1.714 3.706 -0.623", "H 0.189 3.923 -2.098", "H 0.866 -1.918 -0.568", "H 0.599 -2.604 2.840", "H 1.366 2.118 -0.534", "H -2.294 -3.908 -2.378", "H -2.160 -3.316 -0.850", "H -2.065 -2.291 -2.205", "H -0.712 -0.796 -2.052", "H -1.995 -0.363 -2.821", "H 3.211 0.855 -2.072", "H 2.162 1.321 -3.103", "H 2.371 -1.598 3.682", "H 1.112 -1.297 4.526"], "saddle 2": ["O 0.295 0.070 -1.733", "Si -0.661 -0.073 -0.422", "O -0.176 0.730 0.939", "O -2.261 -0.236 -0.693", "N -1.255 2.226 -1.071", "Si -1.846 3.104 0.340", "Si 0.025 2.943 -2.055", "O -1.159 -3.121 1.888", "P 0.141 -2.520 1.265", "O 1.024 -3.721 0.739", "O 0.953 -1.743 2.245", "O -0.284 -1.695 0.028", "O 2.324 1.879 1.222", "O -3.290 -2.541 0.499", "O 2.653 -1.323 -1.302", "O 3.019 -0.569 1.185", "H 1.136 -0.441 -1.690", "H 0.095 0.168 1.688", "H -2.664 -1.064 -0.342", "H -0.670 3.643 1.058", "H -2.657 2.225 1.206", "H -2.695 4.246 -0.091", "H -0.197 4.413 -2.155", "H -0.016 2.375 -3.418", "H 1.336 2.741 -1.407", "H -2.017 -2.938 1.377", "H 0.582 -4.335 0.125", "H -2.042 1.950 -1.669", "H 1.373 1.726 1.026", "H 2.947 -0.867 0.220", "H 2.665 2.384 0.467", "H -4.086 -2.359 1.027", "H -3.547 -3.249 -0.116", "H 3.391 -1.153 -1.910", "H 2.507 -2.284 -1.334", "H 2.804 0.446 1.197", "H 2.253 -1.034 1.669"], "the products' complex": ["O 0.909 2.522 -3.393", "Si -0.078 2.351 -2.111", "O -0.616 3.783 -1.528", "O -1.304 1.391 -2.515", "N 0.026 -2.277 1.604", "Si 0.529 -3.879 0.874", "Si -0.130 -2.155 3.421", "O 1.479 -0.046 0.791", "P 0.727 1.229 0.629", "O 1.317 2.369 1.503", "O -0.790 1.148 1.003", "O 0.808 1.717 -0.868", "O 1.664 -1.532 -1.548", "O -0.914 -1.220 -2.247", "O 0.378 4.677 0.919", "O -2.015 -0.982 0.191", "H 2.285 -1.145 -2.183", "H -1.111 4.395 -2.094", "H -1.181 0.400 -2.503", "H 2.002 -3.895 0.907", "H -0.029 -3.918 -0.488", "H -0.057 -4.911 1.751", "H -0.297 -0.722 3.724", "H 1.122 -2.715 3.968", "H -1.310 -2.962 3.783", "H -0.879 -1.967 1.166", "H 0.680 -1.512 1.288", "H -1.313 0.339 0.671", "H 1.718 -0.959 -0.750", "H 1.679 3.110 -3.331", "H 0.942 3.314 1.322", "H -1.175 -1.851 -2.935", "H 0.052 -1.383 -2.057", "H -0.052 4.498 0.052", "H -0.340 4.949 1.513", "H -2.983 -1.019 0.224", "H -1.743 -1.142 -0.751"]}, "run_times": ["search by a learned potential (OrbMol-v2) plus a model of solvation (37 atoms): 985 s on 32 vCPUs (AMD EPYC).", "convergence of saddles, with the descents to their ends, by B3LYP-D4 in C-PCM water, in PySCF, 2 runs (37 atoms): 1,247 to 1,975 s each on 16 vCPUs (AMD EPYC).", "relaxation of the lowest candidates by B3LYP-D4 in C-PCM water, in PySCF, 6 runs (37 atoms): 74 to 1,167 s each on 16 vCPUs (AMD EPYC, Intel Xeon).", "vibrations by B3LYP-D4 in C-PCM water, in PySCF, 10 runs (37 atoms): 672 to 1,138 s each on 32 vCPUs (AMD EPYC, Intel Xeon).", "def2-TZVPD single points in PySCF, in four functionals in SMD water, and in ωB97M-V also in C-PCM and a vacuum, 6 runs (37 atoms): 1,282 to 1,810 s each on 8 vCPUs (AMD EPYC, Intel Xeon).", "search by a learned potential (OrbMol-v2) plus a model of solvation, 4 runs (14 to 21 atoms): 189 to 1,065 s each on 16 vCPUs (AMD EPYC, Intel Xeon).", "relaxation of the lowest candidates by B3LYP-D4 in C-PCM water, in PySCF, 3 runs (8 to 16 atoms): 53 to 279 s each on 4 vCPUs (AMD EPYC, Intel Xeon).", "vibrations by B3LYP-D4 in C-PCM water, in PySCF, 4 runs (14 to 21 atoms): 196 to 357 s each on 16 vCPUs (AMD EPYC, Intel Xeon).", "relaxation of the lowest candidates by B3LYP-D4 in C-PCM water, in PySCF, 3 runs (14 to 21 atoms): 169 to 338 s each on 8 vCPUs (AMD EPYC, Intel Xeon).", "def2-TZVPD single points in PySCF, in four functionals in SMD water, and in ωB97M-V also in C-PCM and a vacuum, 6 runs (8 to 21 atoms): 84 to 501 s each on 4 vCPUs (AMD EPYC, Intel Xeon).", "search by a learned potential (OrbMol-v2) plus a model of solvation, 2 runs (8 to 10 atoms): 133 to 161 s each on 4 vCPUs (AMD EPYC).", "vibrations by B3LYP-D4 in C-PCM water, in PySCF, 2 runs (8 to 10 atoms): 79 to 86 s each on 4 vCPUs (AMD EPYC)."]}